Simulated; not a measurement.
{"formula": "YB6", "space_group": "Pm-3m", "property": "the elastic constants, and the bulk, shear and Young's moduli", "method": {"name": "small strains, starting from the crystal as relaxed in r²SCAN+D3", "program": "our DFT code", "run_in": "r²SCAN+D3", "as_run": ["Our DFT code strained the relaxed crystal, in r²SCAN+D3."], "in_general": "The cell is strained slightly along each independent direction, its atoms are relaxed, and the elastic constants are read from the stresses, in the ground state's own method and magnetic order. The moduli are Hill's means for a dense polycrystal at 0 K. They say how a perfect crystal gives at first, and nothing of when it yields or breaks. Our DFT code, VASP or ABINIT gives the forces and stresses, and our own scripts fit the constants to them. Outside our DFT code they also relax the atoms, and they correct VASP's stress for its cutoff."}, "notes": ["Our DFT code strained the relaxed crystal, in r²SCAN+D3."], "caution": "Some of these results are doubtful; see the notes after them.", "structure": {"cell": {"a": 4.075}, "sites": [["Y", "1a", 0, 0, 0], ["B", "6f", 0.1988, 0.5, 0.5]], "relaxed_in": "r²SCAN+D3", "starting_structure": "a calculated one from the Materials Project"}, "values": {"bulk_modulus_in_GPa": 183, "shear_modulus_in_GPa": 88, "Young's_modulus_in_GPa": 228}, "notes_on_the_results": {"notes": ["Elastic constants in GPa (atoms relaxed under strains of about 2%): C₁₁ = 492, C₁₂ = 28.2, C₄₄ = 39.8.", "A polycrystal, by Hill's mean: bulk modulus 183 GPa, shear modulus 88.0 GPa, Young's modulus 228 GPa, Poisson's ratio 0.29. The crystal is so anisotropic that the mean is only a rough guide, since Reuss's and Voigt's bounds put the shear modulus between 59.5 and 117 GPa."]}, "run_times": {"this_calculation": ["Our DFT code, r²SCAN+D3 relaxation in a fixed cell for the elastic constants, 2 runs (7 atoms, 17×17×17 k-mesh, 5 steps): 20 to 27 s each on 16 vCPUs (AMD EPYC)."]}}